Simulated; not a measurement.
{"material": "amorphous Mg₁O₀.₈₆N₀.₁ on GaN", "family": "amorphous insulators on GaN and silicon carbide", "design": {"channel": "GaN", "host": "Mg", "guest": "Mg", "share": 0.2, "nitrogen": 0.1}, "what": "one cell of amorphous Mg₁O₀.₈₆N₀.₁", "formula": "Mg68N6O59", "method": "Quenched from the melt with the learned potential PET-MAD, which also gave the vibrations, and relaxed with its cell in r²SCAN (our DFT code). The gap with vibrations is from one snapshot, so its difference from the gap at rest is noisy. A gap is at Γ. It passes over one filled level for every 20 anions, and up to as many empty ones that are spread over fewer than ten atoms. The optical permittivity is from r²SCAN in VASP.", "check_against_measurements": {"summary": "Barriers for holes were compared with 18 photoemission values from three groups, mostly of simple oxides on GaN. A change of insulator within one group's values was 0.63 eV off, against 1.03 eV for predicting no change, but among the metal oxides alone it was hardly better than predicting no change. Barriers for electrons failed the same check (1.6 eV off, no better than no change), and oxynitrides, the interface's own dipole and the other properties are unchecked.", "properties": {"barrier for holes": {"bar": "missed, with an error in a change of 0.63 eV, where 0.5 was allowed and predicting no change gives 1.03", "least_change_taken_as_resolved": "0.65 eV"}}, "failed": {"barrier for electrons": "an error in a change of 1.63 eV, against a bar of 0.50 and 1.60 for predicting no change"}}, "known_limit": "Against 12 measured cases on GaN and SiC, ten of this method's conduction edges were within about 0.8 eV, as often high as low. MgO's was about 3 eV too low, and that of an oxide of Al and Ti 1.5 eV too high. So a change in the barrier for electrons between insulators was no better than predicting none.", "caveats": ["By our own rule, a cell is partly crystallised if its cations' strongest Bragg peak is over half a perfect crystal's. Glassy ones have 0.15 to 0.4 of it, and some lie between.", "The hybrid's gaps of these glasses can miss those of real films by about 2 eV either way. Silica's is 9.9 eV against a measured 8.9 (Afanas'ev and Stesmans, 2000), and MgO's barriers on GaN are 2.3 eV for holes and 0.1 for electrons, against a measured 1.2 and 2.8 (Supardan and colleagues, 2019)."], "quench_ps": 13.8, "partly_crystallised": false, "density_g_cm3": 2.857, "optical_permittivity_zz": 3.124, "gap_ev": {"r2scan": 2.407, "hse06": 3.178, "dielectric_dependent_pbe0": 4.476, "dielectric_dependent_pbe0_with_vibrations": 4.454}, "cations": {"Mg": {"anions_around": 4.426, "median_bond_angstrom": 2.033}}, "largest_force_left_ev_angstrom": 0.023, "structure_from_learned_potential": {"lattice_angstrom": [[11.561, 0.0, 0.0], [0.0, 11.561, 0.0], [0.0, 0.0, 11.561]], "sites_fractional": [["Mg", 0.799, 0.9503, 0.9926], ["Mg", 0.0925, 0.3998, 0.487], ["Mg", 0.2529, 0.0072, 0.4712], ["Mg", 0.9502, 0.0046, 0.2616], ["O", 0.0938, 0.5415, 0.6009], ["O", 0.9699, 0.2527, 0.0554], ["O", 0.6646, 0.145, 0.7251], ["O", 0.7178, 0.8378, 0.3587], ["Mg", 0.688, 0.5568, 0.6388], ["O", 0.9162, 0.7464, 0.4864], ["Mg", 0.7065, 0.1658, 0.8865], ["O", 0.8144, 0.6187, 0.2889], ["O", 0.7267, 0.2931, 0.9863], ["Mg", 0.6172, 0.8919, 0.542], ["O", 0.1899, 0.74, 0.8258], ["O", 0.7572, 0.8435, 0.8335], ["Mg", 0.9593, 0.2269, 0.8897], ["Mg", 0.1539, 0.8726, 0.2715], ["Mg", 0.8424, 0.2426, 0.3912], ["O", 0.1223, 0.487, 0.0854], ["O", 0.847, 0.0445, 0.133], ["Mg", 0.406, 0.5035, 0.4634], ["Mg", 0.2222, 0.1043, 0.7601], ["O", 0.1945, 0.5054, 0.8072], ["O", 0.4788, 0.6548, 0.3794], ["Mg", 0.5997, 0.7754, 0.7703], ["O", 0.9788, 0.2777, 0.5132], ["O", 0.4417, 0.8629, 0.9898], ["Mg", 0.8084, 0.2189, 0.1274], ["Mg", 0.3185, 0.2673, 0.5355], ["Mg", 0.1281, 0.3097, 0.0696], ["Mg", 0.098, 0.928, 0.6175], ["O", 0.5362, 0.942, 0.7349], ["Mg", 0.5651, 0.7841, 0.2932], ["Mg", 0.3533, 0.1884, 0.9967], ["O", 0.772, 0.9505, 0.6045], ["Mg", 0.1817, 0.588, 0.4574], ["Mg", 0.0356, 0.7974, 0.0785], ["Mg", 0.7165, 0.9877, 0.7586], ["Mg", 0.8304, 0.7965, 0.6822], ["Mg", 0.3398, 0.7637, 0.4117], ["O", 0.7005, 0.4229, 0.7366], ["Mg", 0.0047, 0.6864, 0.3408], ["Mg", 0.8593, 0.9046, 0.4645], ["Mg", 0.946, 0.6153, 0.5841], ["O", 0.5008, 0.3833, 0.3683], ["O", 0.261, 0.9755, 0.6418], ["Mg", 0.8792, 0.4809, 0.3738], ["O", 0.1926, 0.7083, 0.3314], ["Mg", 0.1788, 0.985, 0.0309], ["Mg", 0.2687, 0.358, 0.805], ["O", 0.3195, 0.06, 0.0968], ["O", 0.0909, 0.9669, 0.449], ["Mg", 0.0234, 0.7618, 0.8353], ["O", 0.855, 0.0853, 0.8794], ["Mg", 0.4975, 0.5493, 0.2464], ["Mg", 0.756, 0.6844, 0.4494], ["Mg", 0.3732, 0.91, 0.1499], ["Mg", 0.5344, 0.397, 0.7442], ["Mg", 0.9885, 0.0021, 0.8145], ["O", 0.9107, 0.6402, 0.7524], ["Mg", 0.4489, 0.6092, 0.8699], ["O", 0.215, 0.2609, 0.6764], ["O", 0.3267, 0.6197, 0.9964], ["O", 0.257, 0.3181, 0.9649], ["O", 0.8163, 0.5176, 0.5286], ["Mg", 0.391, 0.8724, 0.6682], ["O", 0.463, 0.2476, 0.122], ["Mg", 0.6053, 0.5621, 0.0257], ["N", 0.4862, 0.4413, 0.9111], ["Mg", 0.0453, 0.2538, 0.6729], ["Mg", 0.7907, 0.4134, 0.8767], ["O", 0.5274, 0.5012, 0.5901], ["O", 0.5593, 0.6815, 0.1553], ["Mg", 0.4978, 0.1268, 0.7046], ["O", 0.5308, 0.9489, 0.2303], ["Mg", 0.3003, 0.7817, 0.9495], ["O", 0.3097, 0.923, 0.3267], ["Mg", 0.5551, 0.0949, 0.1303], ["O", 0.8067, 0.362, 0.2709], ["O", 0.002, 0.6655, 0.9761], ["N", 0.6655, 0.7253, 0.6063], ["N", 0.8597, 0.069, 0.3993], ["O", 0.0443, 0.087, 0.6677], ["O", 0.985, 0.8649, 0.7141], ["O", 0.9749, 0.8234, 0.2409], ["Mg", 0.6268, 0.322, 0.272], ["O", 0.3284, 0.1446, 0.4045], ["Mg", 0.1656, 0.5974, 0.9442], ["O", 0.7604, 0.801, 0.0656], ["Mg", 0.7203, 0.1133, 0.5552], ["Mg", 0.9982, 0.1035, 0.5007], ["Mg", 0.2467, 0.6334, 0.701], ["O", 0.3149, 0.6446, 0.5413], ["O", 0.6076, 0.6773, 0.9083], ["O", 0.2621, 0.4098, 0.4491], ["Mg", 0.7606, 0.5009, 0.18], ["O", 0.3845, 0.1153, 0.8394], ["O", 0.5971, 0.0465, 0.462], ["O", 0.6047, 0.4496, 0.1551], ["O", 0.4255, 0.7153, 0.7388], ["O", 0.4628, 0.2757, 0.6314], ["Mg", 0.3704, 0.324, 0.2665], ["Mg", 0.7967, 0.6974, 0.9288], ["Mg", 0.4915, 0.6772, 0.5711], ["O", 0.6242, 0.0434, 0.9765], ["Mg", 0.0309, 0.5004, 0.7568], ["O", 0.7968, 0.5326, 0.013], ["Mg", 0.5732, 0.3437, 0.5202], ["Mg", 0.8223, 0.3611, 0.6283], ["Mg", 0.2363, 0.1195, 0.2402], ["O", 0.3372, 0.4968, 0.2073], ["O", 0.45, 0.8571, 0.5069], ["N", 0.9391, 0.3525, 0.7754], ["Mg", 0.5688, 0.3374, 0.0273], ["Mg", 0.3436, 0.4512, 0.0315], ["Mg", 0.4859, 0.9901, 0.8953], ["N", 0.0462, 0.5137, 0.3611], ["Mg", 0.8082, 0.777, 0.221], ["N", 0.2136, 0.8188, 0.1014], ["Mg", 0.1668, 0.4463, 0.2528], ["Mg", 0.4562, 0.0106, 0.3805], ["Mg", 0.9646, 0.5224, 0.0486], ["O", 0.7268, 0.2785, 0.5089], ["Mg", 0.5909, 0.7982, 0.037], ["Mg", 0.2641, 0.657, 0.1648], ["O", 0.1106, 0.1026, 0.9056], ["O", 0.6705, 0.1701, 0.2283], ["Mg", 0.9874, 0.077, 0.0474], ["Mg", 0.6981, 0.0273, 0.3183], ["O", 0.2097, 0.2844, 0.2172], ["O", 0.0968, 0.0347, 0.1821], ["O", 0.9961, 0.9133, 0.967]]}, "structure_after_r2scan": {"lattice_angstrom": [[11.652, 0.097, 0.189], [0.097, 11.812, -0.263], [0.189, -0.263, 11.331]], "sites_fractional": [["Mg", 0.8041, 0.944, 0.9907], ["Mg", 0.0955, 0.4047, 0.4901], ["Mg", 0.2447, 0.0273, 0.4671], ["Mg", 0.9432, 0.0082, 0.2537], ["O", 0.0966, 0.5494, 0.6096], ["O", 0.9765, 0.2418, 0.0443], ["O", 0.6658, 0.1381, 0.7298], ["O", 0.7208, 0.819, 0.3574], ["Mg", 0.6884, 0.5519, 0.6303], ["O", 0.9167, 0.7418, 0.486], ["Mg", 0.7008, 0.1566, 0.8935], ["O", 0.8511, 0.6002, 0.2429], ["O", 0.7442, 0.2948, 0.9744], ["Mg", 0.6225, 0.8868, 0.5567], ["O", 0.1855, 0.7369, 0.8344], ["O", 0.7594, 0.8422, 0.8313], ["Mg", 0.9121, 0.2414, 0.8918], ["Mg", 0.1534, 0.8806, 0.2849], ["Mg", 0.7894, 0.2245, 0.3614], ["O", 0.0992, 0.4902, 0.0795], ["O", 0.8474, 0.0545, 0.1261], ["Mg", 0.4058, 0.5055, 0.4739], ["Mg", 0.2355, 0.0976, 0.7686], ["O", 0.1919, 0.5019, 0.8131], ["O", 0.4796, 0.6428, 0.3861], ["Mg", 0.6041, 0.7759, 0.7721], ["O", 0.9905, 0.2832, 0.5224], ["O", 0.4409, 0.8694, 0.9934], ["Mg", 0.8212, 0.2229, 0.124], ["Mg", 0.317, 0.2691, 0.5572], ["Mg", 0.1203, 0.3183, 0.062], ["Mg", 0.0979, 0.9343, 0.6077], ["O", 0.5418, 0.9362, 0.7274], ["Mg", 0.5653, 0.7711, 0.3054], ["Mg", 0.3651, 0.1882, 0.0017], ["O", 0.7778, 0.9427, 0.6025], ["Mg", 0.1812, 0.5948, 0.4619], ["Mg", 0.0418, 0.8144, 0.0786], ["Mg", 0.728, 0.986, 0.7628], ["Mg", 0.8388, 0.795, 0.677], ["Mg", 0.338, 0.7628, 0.4213], ["O", 0.7043, 0.4255, 0.7276], ["Mg", 0.0103, 0.6866, 0.3376], ["Mg", 0.8666, 0.8998, 0.4561], ["Mg", 0.9472, 0.6084, 0.5781], ["O", 0.4835, 0.3752, 0.364], ["O", 0.2655, 0.9753, 0.6312], ["Mg", 0.894, 0.4686, 0.356], ["O", 0.192, 0.7179, 0.3391], ["Mg", 0.1969, 0.992, 0.0407], ["Mg", 0.2681, 0.3586, 0.8153], ["O", 0.325, 0.0728, 0.1149], ["O", 0.0891, 0.9747, 0.4388], ["Mg", 0.0204, 0.7691, 0.8389], ["O", 0.854, 0.0836, 0.8705], ["Mg", 0.4867, 0.5452, 0.2441], ["Mg", 0.7614, 0.682, 0.4544], ["Mg", 0.3757, 0.92, 0.1597], ["Mg", 0.5396, 0.398, 0.7385], ["Mg", 0.9948, 0.0023, 0.81], ["O", 0.9063, 0.6421, 0.7557], ["Mg", 0.4526, 0.6135, 0.8674], ["O", 0.2187, 0.2498, 0.696], ["O", 0.3227, 0.6241, 0.9971], ["O", 0.2686, 0.3189, 0.9764], ["O", 0.8175, 0.518, 0.5107], ["Mg", 0.3932, 0.8712, 0.667], ["O", 0.5028, 0.2316, 0.0889], ["Mg", 0.6077, 0.5698, 0.0261], ["N", 0.4886, 0.4504, 0.907], ["Mg", 0.0511, 0.251, 0.6814], ["Mg", 0.7949, 0.4306, 0.8643], ["O", 0.5275, 0.4975, 0.5905], ["O", 0.5452, 0.6809, 0.1571], ["Mg", 0.5054, 0.1237, 0.698], ["O", 0.541, 0.9434, 0.2346], ["Mg", 0.3019, 0.7826, 0.9488], ["O", 0.3162, 0.9226, 0.3401], ["Mg", 0.5732, 0.083, 0.1285], ["O", 0.8206, 0.3502, 0.2539], ["O", 0.999, 0.6785, 0.9853], ["N", 0.6678, 0.7191, 0.6066], ["N", 0.8487, 0.0645, 0.3999], ["O", 0.0383, 0.0877, 0.662], ["O", 0.9943, 0.8616, 0.7072], ["O", 0.9721, 0.8287, 0.246], ["Mg", 0.5714, 0.3026, 0.2329], ["O", 0.3006, 0.1682, 0.4059], ["Mg", 0.1581, 0.602, 0.9513], ["O", 0.7545, 0.8029, 0.0679], ["Mg", 0.7259, 0.1074, 0.5585], ["Mg", 0.9879, 0.1137, 0.4951], ["Mg", 0.2336, 0.6283, 0.705], ["O", 0.3127, 0.6488, 0.5477], ["O", 0.6074, 0.6809, 0.9086], ["O", 0.267, 0.4089, 0.4736], ["Mg", 0.7585, 0.4741, 0.1667], ["O", 0.3951, 0.1095, 0.8402], ["O", 0.5929, 0.0389, 0.4779], ["O", 0.5987, 0.4468, 0.1485], ["O", 0.4291, 0.7238, 0.7444], ["O", 0.4671, 0.2724, 0.632], ["Mg", 0.3236, 0.3264, 0.3264], ["Mg", 0.794, 0.6992, 0.9204], ["Mg", 0.4968, 0.6761, 0.5727], ["O", 0.6338, 0.0281, 0.9717], ["Mg", 0.0281, 0.5032, 0.7635], ["O", 0.7883, 0.5379, 0.0065], ["Mg", 0.5707, 0.337, 0.5095], ["Mg", 0.8321, 0.3561, 0.6165], ["Mg", 0.2167, 0.1393, 0.2409], ["O", 0.3247, 0.5113, 0.2087], ["O", 0.4644, 0.8441, 0.5016], ["N", 0.9392, 0.3585, 0.7747], ["Mg", 0.5789, 0.3456, 0.0017], ["Mg", 0.347, 0.4602, 0.0308], ["Mg", 0.4926, 0.9854, 0.8922], ["N", 0.0536, 0.5206, 0.37], ["Mg", 0.8145, 0.7653, 0.2135], ["N", 0.2174, 0.8309, 0.1091], ["Mg", 0.1576, 0.4654, 0.2363], ["Mg", 0.4636, 0.9833, 0.3951], ["Mg", 0.9469, 0.5614, 0.0798], ["O", 0.7238, 0.2717, 0.5127], ["Mg", 0.5869, 0.8012, 0.0453], ["Mg", 0.2742, 0.6743, 0.1683], ["O", 0.1326, 0.0694, 0.9056], ["O", 0.6667, 0.1684, 0.2482], ["Mg", 0.9945, 0.0752, 0.0339], ["Mg", 0.6904, 0.0145, 0.3242], ["O", 0.1944, 0.3007, 0.2221], ["O", 0.0925, 0.042, 0.1808], ["O", 0.9808, 0.9106, 0.962]]}, "run_times": ["r²SCAN and HSE06 on the channel's crystal in our DFT code (4 atoms): 11 s on 16 vCPUs (Intel Xeon).", "melt, quench and vibrations of the glass with PET-MAD, 6 runs (133 atoms): 2,557 to 3,021 s each on 4 vCPUs (AMD EPYC).", "r²SCAN relaxation of the glass in our DFT code, 6 runs (133 atoms): 213 to 528 s each on 16 vCPUs (AMD EPYC).", "levels of the glass in our DFT code, once with HSE06 and twice with dielectric-dependent PBE0, 6 runs (133 atoms): 305 to 602 s each on 16 vCPUs (AMD EPYC).", "melt and quench of the insulator on the channel with PET-MAD, 10 runs (319 atoms): 1,424 to 2,404 s each on 16 vCPUs (AMD EPYC).", "r²SCAN relaxation of the stack in our DFT code, 10 runs (409 atoms): 269 to 676 s each on 16 vCPUs (AMD EPYC, Intel Xeon)."]}